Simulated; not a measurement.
{"formula": "VIr3Al2", "space_group": "P4/mmm", "property": "magnetocrystalline anisotropy and orbital moments", "method": {"name": "r²SCAN with spin–orbit coupling, in the projected form, by second variation, summed by tetrahedra", "program": "dft", "known_error": "On 20 ferromagnetic metals in our tests, given their measured structures and orders, it had the measured easy direction for 16 and the anisotropy constant within a factor of two for 10, but another order can reverse its sign. r²SCAN has no unique form for spins that can tilt. On 60 random magnets with small cells, in the DFT code but with smearing, older PAW data and coarser k-meshes, the spin–orbit part in its multicollinear form, which we trust less, differed from the projected form's by a median of 21%, and had the other sign for 6. In the projected form, second variation came within 10% of self-consistent runs for 56 of the 58 of those that had both."}, "notes": ["In the calculated order, spins are opposed in half of the V–V pairs at 2.88 Å and in half at 4.07 Å. The real crystal's pattern can be another.", "With so heavy an element, second variation can be a third off a self-consistent result.", "The anisotropy is for 0 K, and includes the dipolar energy. We haven't tested the orbital moments against measurements.", "The remaining notes are on the crystal's structure and ground state.", "r²SCAN can give a metal moments that are too large, or that the real one lacks, and can choose the wrong order."], "caution": "The crystal's structure or ground state is in some doubt; see the notes after the results.", "values": {"anisotropy_constant_MJ_per_m3": 0.6, "anisotropy_energy_meV_per_magnetic_atom": 0.3, "easy_axis": "[1 −1 0]", "hard_axis": "c", "direction_is_clear_of_the_k_point_error": true, "orbital_moments_μB": {"spins along [1 −1 0]": {"V": 0.019}, "spins along [110]": {"V": 0.017}}}, "structure": {"cell": {"a": 2.881, "c": 9.807}, "sites": [["V", "1a", 0, 0, 0], ["Ir", "1d", 0.5, 0.5, 0.5], ["Ir", "2h", 0.5, 0.5, 0.1783], ["Al", "2g", 0, 0, 0.3391]], "relaxed_in": "r²SCAN", "starting_structure": "a calculated one from the Alexandria database"}, "ground_state": {"method": "r²SCAN", "program": "dft", "energy_above_hull_meV_per_atom": 16, "magnetic_order": "antiferromagnetic"}, "notes_on_the_results": {"notes": ["Spin–orbit coupling is added to the collinear state by second variation. In r²SCAN the spin moments within atomic spheres are V ±0.85 μB.", "The easiest direction is [1 −1 0]. Spins along [110] cost 0.305 meV per magnetic atom more, and along c, the hardest, 0.378. The barrier between the first two is K = 0.60 MJ/m³, to within about 0.03 from the k-points and how they are summed. The order has less symmetry than the crystal, and this is for the domain whose spins are reversed by the shortest step along [1 −1 0] and kept by that along [110].", "In meV per magnetic atom, the energy along [110] less that along [1 −1 0] is made of +0.323 from spin–orbit coupling in second variation with smearing, −0.014 from removing the smearing and −0.004 from the dipolar fields between the atoms (without a sample's shape). Half the change in each element's spin–orbit energy is V −0.017, Ir +0.317, Al +0.000. That splits what two elements cause together equally between them, and would add up to the first part if second order were exact.", "Orbital moments are means over a site's atoms, projected on orthogonalised (Löwdin) atomic orbitals, in second variation, and positive where parallel to the atom's spin.", "The dipolar part is summed over the spin density of the run without spin–orbit coupling. It leaves out each atom's field on itself, taking an atom to be all the points that lie nearest to it.", "In its projected form, r²SCAN sees the spin density only along the direction that is being tested, so a tilt of the spins away from that direction has no exchange field.", "The finest k-mesh has 1,200 points. The directions' energies are summed on it by tetrahedra, which have no smearing but converge more slowly with the k-mesh. The density, the spin and orbital moments and the elements' shares have a Gaussian smearing of 0.1 eV. The PAW data and the cutoff, of 627 eV, are the defaults of the DFT code.", "The remaining notes are on the crystal's structure and ground state.", "In its magnetic order, a distortion shifts atoms by up to 0.04 Å, which is averaged out in the structure that is given."]}, "run_times": {"this_property": ["r²SCAN single point (24 atoms, 150 k-points, spin-polarised): 1.8 min on 8 vCPUs (Intel Xeon).", "NumPy and SciPy, dipolar sum over the spin density: 23 s on 8 vCPUs (Intel Xeon).", "r²SCAN single point with force-theorem magnetic anisotropy, continued from the converged state (24 atoms, 150 k-points, 1,200-point k-mesh for the non-self-consistent bands, spin-polarised): 19 min on 8 vCPUs (Intel Xeon).", "Together these used 2.8 vCPU-hours."]}}